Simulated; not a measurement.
{"formula": "KCuZnF6", "space_group": "Imma", "property": "relaxed structure and formation energy", "method": {"name": "r²SCAN", "program": "dft", "known_error": "On oxides and halides in our tests, it missed measured formation enthalpies by 0.07 eV per atom and volumes by 1% on average. Its competing phases and elements may have used any of our builds. Put on one zero, their energies agreed within 0.13 meV per atom in nine of ten, but about one magnetic run in fifty ended in another state."}, "notes": ["A learned potential took the relaxation's first steps, and DFT finished it. No distortion of lower symmetry was looked for, except any that an order of spins or orbitals brings, so the crystal may be unstable against one.", "The hull is built from a list of measured and predicted phases of these elements, in the same method. Most of those were relaxed by a learned potential and then loosely by DFT, which in a few left the potential's cell as it was.", "In our tests the cohesive energies of 22 transition metals missed by 0.4 eV per atom on average, and a compound carries its elements' errors in proportion.", "A label such as F1 counts that element's sites, in the structure's order.", "The formation energy is relative to bcc K, fcc Cu, hcp Zn and F₂ molecules.", "Its gap is called direct or indirect in the zone of the magnetic cell, which is twice as large as the crystal's primitive cell and folds its bands.", "r²SCAN can choose the wrong magnetic order, or give one to a crystal that really has none."], "caution": "Some of these results are doubtful; see the notes after them.", "values": {"formation_energy_eV_per_atom": -2.322, "energy_above_hull_meV_per_atom": 9, "cohesive_energy_eV_per_atom": 3.6, "band_gap_eV": 0.91, "gap_is_direct": true, "least_direct_gap_eV": 0.91, "density_g_per_cm3": 3.6, "volume_Å3_per_atom": 14.44, "magnetic_order": "antiferromagnetic", "kind_of_order_is_decided_in_this_method": true, "net_moment_μB_per_formula_unit": 0.0, "dimensions_of_bonding": 3, "is_polar": false, "nearest_neighbours_Å": {"Cu–F": 1.88, "Zn–F": 1.96, "K–F": 2.76}, "neighbours": {"K": "14 F (5 at 2.76 to 3.02 and 9 at 3.50 to 3.66 Å) [4 more F at 3.75 Å]", "Cu": "6 F at 1.88 Å [CuF₆ octahedron]", "Zn": "6 F (2 at 1.96 and 4 at 2.03 Å) [ZnF₆ octahedron, angles 84 to 96°]", "F1": "2 Zn at 1.96 Å (129° apart) and 1 K at 2.76 Å", "F2": "2 Cu at 1.88 Å (145° apart) and 3 K (1 at 3.50 and 2 at 3.57 Å)", "F3": "1 Cu at 1.88 Å, 1 Zn at 2.03 Å (Cu–F–Zn 134°) and 1 K at 3.02 Å"}, "shortest_distances_of_other_pairs_Å": {"Zn–Zn": 3.53, "Cu–Zn": 3.59, "Cu–Cu": 3.6}, "lowest_mixture_of_other_formulas": [{"formula": "KCuF4", "space_group": "Cmcm", "share_of_atoms": 0.667, "formation_energy_eV_per_atom": -2.201, "structure_is_from": "our own calculations"}, {"formula": "ZnF2", "space_group": "P4_2/mnm", "share_of_atoms": 0.333, "formation_energy_eV_per_atom": -2.591, "structure_is_from": "the Materials Project"}], "energy_above_that_mixture_meV_per_atom": 9}, "structure": {"cell": {"a": 7.066, "b": 7.193, "c": 10.226}, "sites": [["K", "4e", 0, 0.25, 0.603], ["Cu", "4a", 0, 0, 0], ["Zn", "4c", 0.25, 0.25, 0.25], ["F", "4e", 0, 0.25, 0.3327], ["F", "4e", 0, 0.25, 0.9453], ["F", "16j", 0.1922, 0.0405, 0.1236]], "relaxed_in": "r²SCAN", "before_relaxation": {"source": "a calculated one from the Alexandria database", "space_group": "Imma", "cell": {"a": 7.163, "b": 7.375, "c": 10.288}, "sites": [["K", "4e", 0, 0.25, 0.6124], ["Cu", "4a", 0, 0, 0], ["Zn", "4c", 0.25, 0.25, 0.25], ["F", "4e", 0, 0.25, 0.3352], ["F", "4e", 0, 0.25, 0.9482], ["F", "16j", 0.1931, 0.0381, 0.1257]]}}, "notes_on_the_results": {"notes": ["Through its 6 F, Cu shares corners with 2 Cu (Cu–F–Cu 145°) and 4 Zn. Through its 6 F, Zn shares corners with 4 Cu and 2 Zn (Zn–F–Zn 129°). That count leaves out K.", "Another structure of this formula, one from our own calculations in space group Cm, lies 3 meV per atom below the crystal, which counts as a tie, and its volume is about 2% larger.", "Without a U, the gap in r²SCAN of a compound with moments on an open d shell can be several times too narrow."]}, "run_times": {"relaxation_and_ground_state": ["The learned potential PET-MAD, first guess at the structure, which DFT may not use (18 atoms): 11 s on 4 vCPUs (AMD EPYC).", "r²SCAN single point, 4 runs (18 atoms): from 7 s (72 k-points, light settings) to 12 s (45 k-points, spin-polarised) on 4 vCPUs (AMD EPYC), summing to 41 s.", "r²SCAN single point, 12 runs (spin-polarised): from 6 s (36 atoms, 32 k-points, light settings) to 25 s (36 atoms, 72 k-points) on 16 vCPUs, summing to 2.8 min.", "r²SCAN relaxation, 2 runs (spin-polarised): 11 s (36 atoms, 36 k-points, 5 steps) and 12 s (18 atoms, 144 k-points, 7 steps) on 16 vCPUs (AMD EPYC).", "r²SCAN single point with band energies, 2 runs (36 atoms, 72 k-points, spin-polarised): 20 s (bands at 4 k-points) and 39 s (bands at 72 k-points) on 16 vCPUs (AMD EPYC).", "Together these used 70 vCPU-minutes."]}}